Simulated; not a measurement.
{"formula": "TeSe3O", "space_group": "P1", "property": "doping limits", "method": {"name": "r²SCAN+rVV10 supercells of the charged native defects, at one k-point, corrected for their size, and set against HSE06's band edges", "program": "VASP 6.6.1, with our DFT code for the band edges and the permittivity, and pydefect 0.10.1 for the correction", "known_error": "Where two crystals' limits differed by 0.75 eV or more, the one with the lower value had reached the higher measured carrier density in 26 of 26 p-type pairs, mostly against three oxides, and 36 of 47 n-type ones, and in wide gaps the limits can be too hopeful by 0.7 eV or more."}, "notes": ["A limit is the Fermi level at which the first of these native defects costs nothing, and says nothing of whether a dopant dissolves or is shallow.", "The remaining notes are on the crystal's structure and ground state.", "The gap in r²SCAN+rVV10 is typically 20 to 30% too narrow, by our tests.", "With spin–orbit coupling a gap in r²SCAN+rVV10 is usually too narrow, so it needn't be nearer the real one than the gap without."], "structure": {"cell": {"a": 4.292, "b": 6.213, "c": 9.954, "alpha": 101.27, "beta": 98.02, "gamma": 95.71}, "sites": [["Te", "1a", 0, 0, 0], ["Te", "1a", 0.3267, 0.5529, 0.8576], ["Se", "1a", 0.1193, 0.5622, 0.3597], ["Se", "1a", 0.2708, 0.9002, 0.7171], ["Se", "1a", 0.2645, 0.2219, 0.4055], ["Se", "1a", 0.4219, 0.3339, 0.0748], ["Se", "1a", 0.8498, 0.7148, 0.5411], ["Se", "1a", 0.8767, 0.9728, 0.251], ["O", "1a", 0.3326, 0.8015, 0.0154], ["O", "1a", 0.7718, 0.6078, 0.887]], "relaxed_in": "r²SCAN+rVV10", "starting_structure": "a calculated one from the Alexandria database"}, "values": {"host_band_gap_eV": 1.84, "p_type_limit_above_valence_band_eV": null, "n_type_limit_below_conduction_band_eV": null, "growth_for_these_limits": "the only one that competing phases leave"}, "ground_state": {"method": "r²SCAN+rVV10", "program": "our DFT code", "energy_above_hull_meV_per_atom": 111, "magnetic_order": "none"}, "notes_on_the_results": {"notes": ["The limits are from vacancies of Te, Se and O; interstitial Te, Se and O; the antisites Te on Se, Te on O, Se on Te, Se on O, O on Te and O on Se. Of the sites of Se, only three were calculated. Net charges are in brackets, with any spin. The elements' usual charges are no guide here, so each is taken with its electrons paired at growing charges of both signs, up to one that is too great for it, and beyond 4 only as far as its ions' full charges lead. Unpaired electrons are tried where one of those states has a level for them. A listed state needn't be the defect's stable one anywhere in the gap, and at a high charge may include carriers that the host traps beside it. A defect that rebuilds its bonds in a way that wasn't calculated may cost less, which would make a limit too hopeful. The supercell has 50 atoms, and its images lie 11.1 Å apart. There, at one mean-value k-point, away from Γ, VASP relaxed 277 defect structures with PBEsol, and then, with r²SCAN+rVV10, each defect's best at each charge that it held. A relaxation stops, often at its first step in the second functional, once it is predicted to gain under 4 meV more in the first or 8 meV in the second, and that gain is counted. One that runs out of steps may have up to 50 meV left. The size correction (after Kumagai and Oba) uses a static permittivity of 11 to 33 by axis.", "Aligned by the mean electrostatic potential, HSE06's valence-band top lies 0.25 eV below r²SCAN+rVV10's, and its conduction-band bottom 0.23 eV above r²SCAN+rVV10's, whose gap is 1.36 eV with the supercell's settings. These values leave out spin–orbit coupling, which narrows the ground state's gap by 0.12 eV. The chemical potentials are bounded by the crystal's competing phases, calculated in our DFT code with r²SCAN+rVV10 at 0 K, and by O₂ at 1000 K and 1 bar, with free energies from CODATA and the NIST-JANAF tables. Any lower form of its own formula is ignored. These energies put the crystal 111 meV per atom above its competing phases of other formulas, so it is taken as level with them, which narrows the chemical potentials' range or fixes them. No growth is in equilibrium with so unstable a crystal. Its own atoms' chemical potentials are on average 0.11 eV higher than those that are used, and one element's may be many times that, which could shift a limit either way.", "p-type limit: not settled, since the whole cell rearranged around the Te vacancy (4+), one form of the Se vacancy (2+), the Se vacancy (4+), one form of the O vacancy (2+), interstitial Te (6+), interstitial Se (4+), Te on Se (4+), Te on Se (6+), Te on Se (8+), Te on O (4+), Te on O (6+), Te on O (8+), one form of Se on Te (2+), Se on Te (4+), one form of Se on O (2+), Se on O (4+) and one form of O on Se (4+), which might pin first. The structures that did settle put it at 0.18 eV or more, counted from the valence-band top into the gap. With the Fermi level at that value, interstitial Se (2+) costs nothing. This is with chemical potentials, counted from the elements at 0 K, of −0.04 eV for Te, 0.00 eV for Se and −1.66 eV for O, in equilibrium with elemental Se, solid TeO₂ from the Materials Project and solid TeSe₂ from the Materials Project.", "In that growth, with the Fermi level at the valence-band top, the formation energies, in the order in which the donors would pin it, are −0.36 eV for interstitial Se (2+), −0.06 eV for the Se vacancy (2+), −0.03 eV for interstitial Te (2+), 0.15 eV for interstitial Te (3+, spin 1/2), 0.11 eV for Te on O (2+), 0.31 eV for interstitial Te (4+), 0.18 eV for Se on O (2+), 0.12 eV for Te on Se (+, spin 1/2), 0.33 eV for Te on Se (2+), 0.50 eV for Se on Te (2+), 0.58 eV for O on Se (2+), 1.61 eV for interstitial O (4+), 0.87 eV for the O vacancy (2+), 1.08 eV for interstitial O (2+), 0.56 eV for the Se vacancy (+, spin 1/2), 2.29 eV for O on Se (4+), 0.58 eV for interstitial Se (+, spin 1/2), 0.69 eV for interstitial Te (+, spin 1/2), 0.70 eV for Se on O (+, spin 1/2), 0.94 eV for O on Se (+, spin 1/2) and 1.06 eV for interstitial O (+, spin 1/2). Where a defect costs more at a greater charge, by these energies it never takes that charge with the Fermi level in the gap. For the Te vacancy (2+), O on Te (2+) and O on Te (4+) there is only a rough estimate from PBEsol, by which each would pin the Fermi level later. Interstitial Se (2+) has 2 Se at 2.36 to 2.49 Å, and 2 Se atoms have moved 0.9 to 1.1 Å off their sites.", "n-type limit: not settled, since the whole cell rearranged around the Te vacancy (6−), one form of the O vacancy (2−), interstitial Te (4−), interstitial Se (4−), interstitial O (4−), one form of Te on Se (4−), Te on O (4−), one form of Se on Te (2−), Se on Te (4−), Se on Te (6−), Se on Te (8−), Se on O (4−), one form of O on Te (2−), O on Te (6−) and one form of O on Se (4−), which might pin first. The structures that did settle put it at 0.75 eV or more, counted from the conduction-band bottom into the gap. With the Fermi level at that value, the Se vacancy (2−) costs nothing. This is in the same growth.", "In that growth, with the Fermi level at the conduction-band bottom, the formation energies, in the order in which the acceptors would pin it, are −1.49 eV for the Se vacancy (2−), −1.43 eV for Te on Se (2−), −1.42 eV for interstitial O (2−), −2.79 eV for the Te vacancy (4−), −1.32 eV for interstitial Se (2−), −1.89 eV for the Te vacancy (3−, spin 1/2), −2.43 eV for Te on Se (4−), −2.40 eV for the Se vacancy (4−), −1.67 eV for Te on Se (3−, spin 1/2), −2.13 eV for the O vacancy (4−), −1.49 eV for the O vacancy (3−, spin 1/2), −1.47 eV for the Se vacancy (3−, spin 1/2), −0.91 eV for the O vacancy (2−), −0.89 eV for Se on O (2−), −0.87 eV for O on Se (2−), −0.42 eV for the Se vacancy (−, spin 1/2), −0.40 eV for the O vacancy (−, spin 1/2), −0.76 eV for the Te vacancy (2−), −0.36 eV for Te on Se (−, spin 1/2), −1.03 eV for O on Se (3−, spin 1/2), −1.34 eV for O on Te (4−), −1.23 eV for O on Se (4−), −0.61 eV for Te on O (2−), −0.54 eV for interstitial Te (2−), −0.42 eV for Se on Te (2−), −0.30 eV for O on Te (2−), 0.09 eV for Se on Te (−, spin 1/2), 0.18 eV for interstitial Te (−, spin 1/2), 0.27 eV for Te on O (−, spin 1/2), 0.66 eV for Se on O (−, spin 1/2) and 1.56 eV for O on Te (−, spin 1/2). Where a defect costs more at a greater charge, by these energies it never takes that charge with the Fermi level in the gap. For O on Te (8−) and O on Se (5−) there is only a rough estimate from PBEsol, by which each would pin the Fermi level later. Around the Se vacancy (2−), one Se atom nearby moves 1.5 Å away from the site, and then has 1 Se at 2.35 Å.", "The O vacancy (4+), the O vacancy (+), the O vacancy (3+), interstitial Te (5+), interstitial O (3+), Te on O (+), Se on Te (+) and O on Se (3+) are left out, since each doesn't hold that charge here, and takes electrons from the valence band or from distant atoms. Interstitial Se (3−) is left out, since it doesn't hold that charge here, and gives electrons to the conduction band or to distant atoms. Whether a defect holds a charge was tested only in PBEsol or r²SCAN, so a state that is left out might be held with the Fermi level between r²SCAN's band edge and HSE06's. A hole or an electron in a wide orbital that is made of a band's own states is taken to move with that band's edge from r²SCAN to HSE06. The formation energies above include that change, which is 0.51 eV for the O vacancy (2+), 0.51 eV for interstitial Te (4+), 0.25 eV for interstitial Te (3+, spin 1/2), 0.25 eV for interstitial Te (+, spin 1/2), 0.51 eV for interstitial O (2+), 0.51 eV for interstitial O (4+), 0.25 eV for interstitial O (+, spin 1/2), 0.51 eV for Te on Se (2+), 0.25 eV for Te on Se (+, spin 1/2), 1.01 eV for O on Se (4+), 0.25 eV for O on Se (+, spin 1/2), 0.25 eV for Se on O (−, spin 1/2) and 0.25 eV for O on Te (−, spin 1/2)."]}, "run_times": {"this_property": ["Our DFT code, r²SCAN single point, 2 runs (10 atoms): 13 s (40 k-points) and 36 s (162 k-points) on 4 vCPUs (Intel Xeon 6975P-C).", "Our DFT code, r²SCAN single point with band energies, 2 runs (10 atoms, 40 k-points): 20 s (bands at 97 k-points) and 48 s (bands at 155 k-points) on 4 vCPUs.", "Our DFT code, r²SCAN single point with band energies (10 atoms, 40 k-points, bands at 45 k-points): 3 s on one H100 GPU.", "Our DFT code, r²SCAN single point with band energies (10 atoms, 84 k-points, bands at 4 k-points): 9 s on 16 vCPUs (AMD EPYC).", "Our DFT code, HSE06 single point with band energies (10 atoms, 84 k-points, bands at 9 k-points): 4.6 min on 32 vCPUs (AMD EPYC).", "Our DFT code, r²SCAN DFPT Γ-point phonons, permittivity and Born charges with their ground state (10 atoms, 80 k-points, further k-points of its own for the field's response): 97 s on 16 vCPUs (AMD EPYC).", "pydefect, finite-size charge corrections, 331 runs: 2 to 4 s each on 4 vCPUs, summing to 13 min.", "Its runs, timed or not, include those on the perfect crystal, and any on an element, but not those behind its hull of competing phases."]}}